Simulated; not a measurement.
{"formula": "SnO", "space_group": "Cmce", "property": "Mössbauer parameters", "of": {"nucleus": "119Sn"}, "method": {"name": "r²SCAN+rVV10", "program": "dft", "known_error": "In our tests its isomer shifts missed 27 measured ones by 0.12 mm/s on average, and its splittings were typically a quarter off, and too large for tin(II)."}, "notes": ["The parameters are for atoms at rest. The splitting has the sign of eQVzz, for the excited nucleus's tabulated quadrupole moment Q of −132 mb (Stone, IAEA, INDC(NDS)-0833, 2021).", "The isomer shift is against CaSnO₃ or SnO₂, from the density at the nucleus by a straight line that is fitted to measured shifts. How well it ranks similar crystals hasn't been tested.", "Spin–orbit coupling is left out, which can move the gradients at and beside Sn. In our tests it moved some heavy elements' by next to nothing, and Bi's in Bi₂Se₃ by over half.", "The remaining notes are on the crystal's structure and ground state.", "The gap in r²SCAN+rVV10 is typically 20 to 30% too narrow, by our tests."], "caution": "The crystal's structure or ground state is in some doubt; see the notes after the results.", "structure": {"cell": {"a": 4.508, "b": 5.163, "c": 12.143}, "sites": [["Sn", "8f", 0, 0.1799, 0.1142], ["O", "8f", 0, 0.2209, 0.9392]], "relaxed_in": "r²SCAN+rVV10", "starting_structure": "a calculated one from the Materials Project"}, "values": {"sites": {"Sn": {"isomer_shift_mm_per_s": 3.0, "quadrupole_splitting_mm_per_s": 2.43, "Vzz_1e21_V_per_m2": -29.2, "asymmetry": 0.15, "Vzz_axis": "at 27° to its shortest bond (to O)"}}}, "ground_state": {"method": "r²SCAN+rVV10", "program": "dft", "energy_above_hull_meV_per_atom": 191, "magnetic_order": "none"}, "notes_on_the_results": {"notes": ["By Löwdin's projections, Sn's valence shell holds 1.62 s and 1.54 p electrons, of which the p orbital along the axis of Vzz holds 0.70 electrons, and the two across it 0.42 each on average. These counts move charge from anions to cations, so they compare only between sites with like neighbours, and to about 0.03 electron. They can explain a change of tens of percent in a gradient, but no smaller one. In a few test crystals an s electron was worth about +3.6 mm/s of shift, and a p electron −0.4.", "The remaining notes are on the crystal's structure and ground state.", "The crystal's relaxation began in space group Cmc2_1 with 8 atoms in the primitive cell, and ended within 0.03 Å of the higher symmetry of space group Cmce.", "Another structure of this formula, a measured one (COD 1100021) in space group P4/nmm, lies 152 meV per atom below the crystal."]}, "run_times": {"this_property": ["r²SCAN+rVV10 single point with electric field gradients (8 atoms, 256 k-points): 17 s on 4 vCPUs (Intel Xeon).", "r²SCAN+rVV10 single point (8 atoms, 256 k-points): 28 s on 4 vCPUs (Intel Xeon).", "Together these used 3.0 vCPU-minutes."]}}